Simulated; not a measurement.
{"formula": "Y2ZnSe4", "space_group": "Fd-3m", "property": "point defect", "of": {"defect": "Zn on Y's site"}, "method": {"name": "r²SCAN+rVV10 supercell at one k-point, searched from several starting structures in PBEsol, corrected for its size, and set against HSE06's band edges", "program": "VASP 6.6.1, with our DFT code for the band edges and the permittivity, and pydefect 0.10.1 for the correction", "known_error": "This sort of defect wasn't checked systematically, but donors' levels deeper than 0.1 eV were 0.4 eV from measured ones on average, and anion vacancies' 0.6 eV, and localised holes were up to 0.8 eV too deep; formation energies were 0.5 eV off for Schottky and Frenkel pairs, nearly all in halides, and a like calculation of neutral oxygen vacancies was 0.8 eV off."}, "notes": ["Charges from +1 to −1 were calculated, in a supercell of 56 atoms whose images lie 11.4 Å apart. There, at one mean-value k-point, away from Γ, VASP relaxed ten defect structures with PBEsol, and then, with r²SCAN+rVV10, the best at each charge that the defect held. A relaxation stops, often at its first step in the second functional, once it is predicted to gain under 4 meV more in the first or 8 meV in the second, and that gain is counted. One that runs out of steps may have up to 50 meV left. The size correction (after Kumagai and Oba) uses a static permittivity of 14.6.", "The remaining notes are on the crystal's structure and ground state.", "A real form can lie above another if it is made at high pressure or temperature. DFT can also misrank two forms, as r²SCAN puts rutile above anatase, and hcp Co above bcc."], "caution": "Some of these results are doubtful; see the notes after them.", "values": {"host_band_gap_eV": 1.06, "stable_charges": [1, 0, -1], "transition_levels": [{"charges": "+1/0", "above_valence_band_eV": null, "below_conduction_band_eV": null}, {"charges": "0/-1", "above_valence_band_eV": 0.43, "below_conduction_band_eV": 0.63, "kind": "hole localised at the defect"}], "formation_energy_with_fermi_level_at_valence_band_top_eV": {"+1": 1.66, "0": 1.7, "-1": 2.12}, "formation_energy_with_fermi_level_in_mid_gap_eV": 1.59, "growth_for_these_energies": {"favours_the_defect": "most", "chemical_potentials_from_elements_at_0_K_eV": {"Zn": -1.42, "Y": -5.13}, "in_equilibrium_with": ["the phases into which the crystal would decompose, in its place", "solid Y₂Se₃ from the Materials Project", "solid ZnSe from the Materials Project", "solid Y₈Se₁₅ (structure by analogy)"]}, "opposite_growth": {"chemical_potentials_from_elements_at_0_K_eV": {"Zn": 0.0, "Y": -2.99}, "in_equilibrium_with": ["the phases into which the crystal would decompose, in its place", "elemental Zn", "solid Y₂Se₃ from the Materials Project", "solid ZnSe from the Materials Project"], "adds_to_formation_energy_eV": 0.71}, "unpaired_electrons": {"+1": 0, "0": 1, "-1": 0}, "capture_of_a_carrier": {"charge_before": 0, "captures": "electron", "zero_phonon_line_eV": 0.63, "relaxation_energy_eV": 0.48, "mean_phonon_energy_meV": 18, "huang_rhys_factor": 26.3, "classical_barrier_to_nonradiative_capture_eV": 0.01, "emission_peak_if_radiative_eV": null, "emission_width_at_300_K_eV": null}}, "structure": {"origin_choice": 2, "cell": {"a": 11.412}, "sites": [["Y", "16c", 0, 0, 0], ["Zn", "8b", 0.375, 0.375, 0.375], ["Se", "32e", 0.2492, 0.2492, 0.2492]], "relaxed_in": "r²SCAN+rVV10", "starting_structure": "a calculated one from the Materials Project"}, "ground_state": {"method": "r²SCAN+rVV10", "program": "our DFT code", "energy_above_hull_meV_per_atom": 47, "magnetic_order": "none"}, "notes_on_the_results": {"notes": ["Aligned by the mean electrostatic potential, HSE06's valence-band top lies 0.28 eV below r²SCAN+rVV10's, and its conduction-band bottom 0.16 eV above r²SCAN+rVV10's, whose gap is 0.62 eV with the supercell's settings. Unless it is said below, a deep level stays put while those edges move, so its depth changes by that edge's shift.", "The level (+1/0) isn't settled, since if the localised hole comes out too deep, it comes out too near the valence band. The crossing (+1/−1) doesn't depend on that, and lies 0.23 eV above the valence-band top. At the level (0/−1) the hole is localised on a single Se (one with 2 Y and 2 Zn neighbours). Its energy is taken from the orbital that it empties, in the distorted cell with that orbital filled, since r²SCAN would spread it out, and moves with the valence-band top from r²SCAN to HSE06.", "At a charge of −1, it has 6 Se at 2.71 Å, where Y had 6 Se at 2.84 Å. At a charge of +1, it has 5 Se at 2.38 to 2.92 Å, where Y had 6 Se at 2.84 Å (of which 1 Se is now 3.89 Å away), and lies 1.2 Å off the site, and 2 Se atoms have moved 0.8 to 1.0 Å towards the defect's site, and two Se have formed a bond of 2.42 Å. At a charge of 0 the defect has the localised hole. 57% of its orbital is on one Se. The Se's 2 bonds to Zn, of 2.46 to 2.71 Å, lengthen by between 0.02 and 0.95 Å, and its 2 bonds to Y, of 2.83 Å, lengthen by 0.08 Å. The Se moves 0.43 Å relative to those neighbours.", "These energies put the crystal 47 meV per atom above its competing phases of other formulas, so it is taken as level with them, which narrows the chemical potentials' range or fixes them.", "At a charge of 0 the defect can capture an electron from the conduction-band bottom, which frees 0.63 eV. The atoms then move, by 8.9 amu^½ Å in mass-weighted distance, and give 0.48 eV to phonons, so the emission peaks at 0.15 eV. Of that relaxation, 0.13 eV is the correction for the cell's size, mostly for the ions' polarisation beyond it. The motion and its forces are only those within the cell. By the forces that set off that motion, the phonons' mean energy is 18 meV, and so the Huang–Rhys factor is 26. That makes the band 0.22 eV wide at half its height in the cold, and 0.38 eV at 300 K. The two states' parabolas cross 0.01 eV up, which is the classical barrier to capture without light. Any error in HSE06's gap passes into these energies. Stiff modes rule the phonons' mean energy, so the Huang–Rhys factor is a lower bound. By these energies so much of what the capture frees goes to phonons that it would hardly give light, so its peak and width are only for information. In our tests in GaN, this method's emission peaks were 0.15 to 0.9 eV too low.", "These numbers aren't settled, and are only for information. Counted from the valence-band top, the runs put the level (+1/0) at 0.04 eV.", "The charge 0 is stable by only 0.20 eV, which is within this method's error, so it may not be stable at all. This Zn has no valence electron left to give once the defect's charge is −1, so at +1 the further holes are on the host's atoms. Only the nearest neighbours are listed, so longer bonds may be left out.", "The remaining notes are on the crystal's structure and ground state.", "Another structure of this formula, one built by analogy with a form of Y₂ZnS₄, in space group Pnma, lies 24 meV per atom below the crystal.", "At its size, the gap in r²SCAN+rVV10 is typically 20 to 40% too narrow, by our tests, and can be under half the real one."]}, "run_times": {"this_property": ["Our DFT code, r²SCAN single point, 2 runs (14 atoms): 7 s (3×3×3 k-mesh) and 12 s (5×5×5 k-mesh) on 4 vCPUs (AMD EPYC).", "Our DFT code, r²SCAN single point with band energies, 2 runs (14 atoms, 4×4×4 k-mesh): 11 s (bands at 2 k-points) and 21 s (bands at 32 k-points) on 4 vCPUs (AMD EPYC).", "Our DFT code, HSE06 single point (14 atoms, 4×4×4 k-mesh): 40 s on 16 vCPUs (Intel Xeon).", "Our DFT code, r²SCAN single point with band energies (14 atoms, 4×4×4 k-mesh, bands at 4 k-points): 13 s on 4 vCPUs (Intel Xeon).", "Our DFT code, r²SCAN DFPT Γ-point phonons, permittivity and Born charges with their ground state (14 atoms, 5×5×5 k-mesh, 7×7×7 k-mesh for the density and further k-points of its own for the field's response): 74 s on 16 vCPUs (AMD EPYC).", "pydefect, finite-size charge corrections, 15 runs: 2 to 4 s each on 4 vCPUs (Intel Xeon), summing to 36 s.", "Its runs, timed or not, include those on the perfect crystal, and any on an element, but not those behind its hull of competing phases."]}}